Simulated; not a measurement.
{"formula": "K5BiO5", "space_group": "C2", "property": "band gap", "method": {"name": "HSE06, without phonons or spin–orbit coupling, but for the values that name the coupling", "program": "dft", "known_error": "In our tests on 150 semiconductors to which it gave 1 to 4 eV, HSE06 missed the measured gap by 0.3 eV on average, and was up to about 1 eV too narrow in ionic ones."}, "notes": ["The change that spin–orbit coupling makes to the gap is from HSE06 made self-consistent with it.", "Coordinates of k are in the reciprocal axes of the conventional cell."], "caution": "The crystal's structure or ground state is in some doubt; see the notes after the results.", "structure": {"cell": {"a": 11.813, "b": 5.454, "c": 7.198, "beta": 110.29}, "sites": [["K", "2a", 0, 0, 0], ["K", "4c", 0.1676, 0.5079, 0.3404], ["K", "4c", 0.195, 0.5141, 0.8088], ["Bi", "2b", 0, 0.0523, 0.5], ["O", "2b", 0, 0.4271, 0.5], ["O", "4c", 0.1301, 0.9933, 0.3653], ["O", "4c", 0.1391, 1.0018, 0.7824]], "relaxed_in": "r²SCAN", "starting_structure": "a calculated one from the Open Quantum Materials Database"}, "values": {"band_gap_eV": 2.48, "gap_type": "indirect", "valence_top_at": "zone-boundary point k = (1, 0, −0.5)", "conduction_bottom_at": "Γ", "least_direct_gap_eV": 2.73, "least_direct_gap_at": "Γ", "band_gap_with_spin_orbit_eV": 2.51, "least_direct_gap_with_spin_orbit_eV": 2.74}, "ground_state": {"method": "r²SCAN", "program": "dft", "energy_above_hull_meV_per_atom": 41, "band_gap_eV": 1.45, "band_gap_with_spin_orbit_eV": 1.47, "magnetic_order": "none"}, "notes_on_the_results": {"notes": ["The remaining notes are on the crystal's structure and ground state.", "The crystal lies 41 meV per atom above another structure of this formula, one built by analogy with a form of Na₅NbO₅, in space group C2/c."]}, "run_times": {"this_property": ["HSE06 single point with band energies, 2 runs (11 atoms): 9 s (3×3×3 k-mesh, bands at 1 k-point) and 25 s (75 k-points, bands at 5 k-points) on 16 vCPUs (Intel Xeon).", "HSE06+SOC single point with band energies (11 atoms, 3×3×3 k-mesh, bands at 1 k-point): 78 s on 16 vCPUs (Intel Xeon).", "Together these used 30 vCPU-minutes."]}}